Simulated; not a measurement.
{"what": "Modifying a surface, as before an etch: added I, on bare Ir(100)", "coverage": "4 I atoms in the cell, which is 3.4 per nm², or 1/4 for each (1×1) cell of the unreconstructed face", "series": "The coverage changes, through 1, 4, 8, 12 and 16 in the cell.", "method": "Plane-wave PAW DFT in our DFT code, with a smooth cutoff centred on 570 eV, a Γ-centred 3×3 mesh, a dipole correction, and Gaussian smearing of 0.2 eV, extrapolated to zero. Slabs and gases were relaxed in r²SCAN+rVV10. RPBE and rev-vdW-DF2 are single points on the r²SCAN+rVV10 structures and lattice, and of those only rev-vdW-DF2 has dispersion. The cell keeps the untreated lattice, so a modified layer can be strained. Energies have no zero-point, thermal or spin–orbit terms, and none is a barrier. Each slab's energy had a search for lower electronic states, spin-polarised ones included. Each gas is the lowest of a few shapes, in each functional's own lowest spin, which needn't be the measured ground state.", "starting_surface": "Ir₈₀, over 117.6 Å². The slab was cut from the bulk crystal, with 5 atomic layers. The lowest 2 are held at the bulk's places. It lacks any reconstruction that needs a larger cell or another number of atoms, which the real clean face can have.", "search": "Basin hopping with short anneals, on the learned potentials PET-MAD-XS and PET-MAD-S (1.6), which have no spin, tried 9,869 structures, with the added atoms on the surface, in its bonds and beneath it. The lowest structures with other added elements were also tried here, first on a learned potential. The surface's own atoms could move, but none was added or lost. A structure didn't count if a molecule had come off, if two like added atoms had bonded, if one lay among the held atoms, or if it stood over 6 Å above the starting top. DFT calculated 16 of them and relaxed 3, with PET-MAD-S choosing the optimiser's steps. DFT ranked them without spin, apart from the few that had a search for lower states. The lowest in this cell needn't be the real surface's form, nor one that it can reach.", "known_errors": "This kind's check against measurements passed for structures, and missed for energies and levels. In r²SCAN+rVV10, 25 bond lengths of adatoms on metals, Si and Ge were off by a mean 1.3% (0.03 Å), and the commonest site was right in all 30 layers, though for I on Ni(100) the lowest structure was a rebuilt one, and not the measured overlayer. It overbound H, O, Cl and I on metals by a mean 12% of the bond to the free atom (0.41 eV in 14 cases, against a mark of 8%), and by 28% in the four with a halogen. On those 14, rev-vdW-DF2 erred by 12% and RPBE by 5%. They take the lowest calculated coverage, which can be below the measured one. In r²SCAN+rVV10, eight changes of a work function, ionisation energy or electron affinity were off by a mean 38% (0.51 eV, against a mark of 25%), and 11 of 12 measured signs were right. The largest error was 87% (2.6 eV), for O on diamond, where the search found a rebuilt layer that the real surface needn't have. Against nine measured enthalpies of reactions among main-group gases, the bare electronic energies were off by a mean 2% (0.16 eV) in r²SCAN+rVV10, 8% in RPBE, 5% in rev-vdW-DF2 and 2% in HSE06. Against four of tungsten's fluorides, which also lack spin–orbit coupling, r²SCAN+rVV10 overbound by a mean 7% (0.9 eV). Removal energies haven't been checked against measurements, and aren't etch rates. They can jump by several eV between coverages, with how well the hole heals. Of about 1,600 whose remaining atoms another calculation also reached, a fifth were over 10% lower with the rest in its lowest known form. RPBE's removal energies can be far below the others'. In one test each on Si, TiN and HfO₂, relaxing the slabs in RPBE at its own volume raised them by 1, 5 and 19% (up to 0.65 eV), which closed under a fifth of that difference. A second search, twice as hard and from another seed, ended over 0.05 eV a cell above or below the first in 3 of 78 plain overlayers, and in 33 of 76 rebuilt layers. Those 33 differed by a median 3% of the mean reaction energy (0.04 eV), and four by over 10%. On the same structures and one k-point, VASP differed from our DFT code by a mean 0.7% in both 173 reaction energies (0.01 eV) and 100 removal energies (0.03 eV).", "lowest_structure_in_r²SCAN+rVV10": "The added atoms lie on the surface, and break none of its back bonds.", "reaction_energies_eV (negative is downhill)": [{"reaction": "1/2 I₂(g) → I(surface)", "mean_from_the_starting_surface": {"r²SCAN+rVV10": -2.67, "RPBE": -1.67, "rev-vdW-DF2": -2.32}, "methods_on_its_sign": "they agree", "mean_from_1_to_4_in_the_cell": {"r²SCAN+rVV10": -2.63, "RPBE": -1.63, "rev-vdW-DF2": -2.28}}, {"reaction": "I(g) → I(surface)", "mean_from_the_starting_surface": {"r²SCAN+rVV10": -3.72, "RPBE": -2.67, "rev-vdW-DF2": -3.44}, "methods_on_its_sign": "they agree"}, {"reaction": "HI(g) → I(surface) + 1/2 H₂(g)", "mean_from_the_starting_surface": {"r²SCAN+rVV10": -2.62, "RPBE": -1.64, "rev-vdW-DF2": -2.31}, "methods_on_its_sign": "they agree"}], "taking_off_an_atom": {"about": "The energy to take one atom of the surface into the gas, alone or with ligands from within 5 Å. PET-MAD-S ranked up to 12 unlike atoms that have enough within that reach, mostly with only their own and the nearest others, and DFT relaxed what the easiest of those left behind. That had no further search, so each value is an upper bound on its reaction's energy in this cell. A lone atom was taken from a modified site. Bonds and moves are net changes, since a like atom can drop into the hole. Only these products were tried.", "from_this_surface": [{"leaves_as": "Ir(g)", "its_unpaired_electrons_in_r²SCAN+rVV10": 3, "energy_eV": {"r²SCAN+rVV10": 8.01, "RPBE": 6.72, "rev-vdW-DF2": 8.11}, "methods_on_the_sign": "they agree", "bonds_cut": {"Ir–Ir": 8, "Ir–I": 1}, "atoms_tried": 1, "largest_move_of_the_rest_Å": 0.12}, {"leaves_as": "IrI₃(g)", "its_unpaired_electrons_in_r²SCAN+rVV10": 2, "energy_eV": {"r²SCAN+rVV10": 10.43, "RPBE": 6.84, "rev-vdW-DF2": 9.5}, "methods_on_the_sign": "they agree", "bonds_cut": {"Ir–Ir": 8, "Ir–I": 11}, "its_ligands": "It had 1 of its 3 ligands, and took 2 from other atoms.", "atoms_tried": 1, "largest_move_of_the_rest_Å": 0.1, "with_the_rest_in_its_lowest_known_form": {"about": "Another calculation reached a lower structure of the remaining atoms, by taking Ir off the surface with added I (1 in the cell). Getting there from this one may take several hops, which weren't calculated.", "energy_eV": {"r²SCAN+rVV10": 10.28, "RPBE": 6.64, "rev-vdW-DF2": 9.31}}}], "from_the_starting_surface": [{"leaves_as": "Ir(g)", "its_unpaired_electrons_in_r²SCAN+rVV10": 3, "energy_eV": {"r²SCAN+rVV10": 8.32, "RPBE": 7.08, "rev-vdW-DF2": 8.44}, "methods_on_the_sign": "they agree", "bonds_cut": {"Ir–Ir": 8}, "atoms_tried": 1, "largest_move_of_the_rest_Å": 0.06}]}, "the_modified_layer": {"about": "All in r²SCAN+rVV10, as means over each group. For the surface's own atoms, two numbers are the values before and after the modification. Bonds are judged by distance. A back bond joins two of the starting surface's atoms, other than H and terminal groups, and counts as broken once it's 25% longer or another atom has gone into it. ICOHP (more negative for a stronger covalent bond, and not a bond energy) and the bond order ICOBI come from our DFT code's own, still provisional projection, and compare only between bonds of the same elements. Bader's charges are left out where their basins are in doubt. Löwdin's depend on the projection, and show only trends.", "added_atoms": [{"atoms": "4 I, bonded to 4 Ir", "height_over_those_Å": 1.91, "Bader_charge_e": 0.04, "Löwdin_charge_e": 0.19, "I–Ir": {"length_Å": 2.73, "ICOHP_eV": -1.67, "ICOBI": 0.27}}], "lowest_and_highest_added_atom_over_the_starting_top_Å": [1.94, 1.94], "mean_distance_to_the_nearest_like_added_atom_Å": {"I": 5.42}, "the_surface's_atoms": [{"atoms": "16 Ir, bonded to 1 I of the added atoms", "rise_Å": 0.03, "Bader_charge_e": [-0.06, -0.06], "change_of_Löwdin_charge_e": 0.0, "back_bonds_an_atom": {"before": 8.0, "kept": 8.0}, "kept_back_bonds": {"to": "Ir", "length_Å": [2.673, 2.683], "ICOHP_eV": [-1.62, -1.56], "ICOBI": [0.297, 0.277]}}], "broken_back_bonds_in_the_cell": 0}, "levels_eV": {"work_function_before_and_after": {"r²SCAN+rVV10": [5.73, 4.07], "RPBE": [5.4, 3.83], "rev-vdW-DF2": [5.8, 4.15]}, "its_change": {"r²SCAN+rVV10": -1.66, "RPBE": -1.57, "rev-vdW-DF2": -1.66}}, "other_structures": {"others_that_r²SCAN+rVV10_relaxed_to_within_0.01_to_0.2_eV_a_cell": 1, "some_with_other_sites_or_bonds (which needn't be the next lowest)": [{"r²SCAN+rVV10_energy_above_this_one_eV_a_cell": 1.21, "added_atoms": "2 I bonded to 3 Ir; 2 I bonded to 4 Ir. Broken bonds of the surface's own: 8. New ones: 8."}]}, "structure": {"about": "Relaxed in r²SCAN+rVV10, in Cartesian Å, and without its 32 deepest atoms.", "cell": [[10.844, 0.0, 0.0], [0.0, 10.844, 0.0], [0.0, 0.0, 27.0]], "added": ["I 10.84 5.42 11.52", "I 5.42 2.71 11.52", "I 5.42 8.13 11.52", "I 0.00 10.84 11.52"], "others": ["Ir 6.80 6.75 9.61", "Ir 6.80 1.33 9.61", "Ir 9.46 9.46 9.61", "Ir 9.46 4.04 9.61", "Ir 1.38 9.46 9.61", "Ir 1.38 4.04 9.61", "Ir 4.04 6.75 9.61", "Ir 4.04 1.33 9.61", "Ir 6.80 9.51 9.61", "Ir 6.80 4.09 9.61", "Ir 9.46 6.80 9.61", "Ir 9.46 1.38 9.61", "Ir 1.38 6.80 9.61", "Ir 1.38 1.38 9.61", "Ir 4.04 9.51 9.61", "Ir 4.04 4.09 9.61", "Ir 8.11 5.42 7.78", "Ir 8.15 8.13 7.78", "Ir 8.11 0.00 7.78", "Ir 8.15 2.71 7.78", "Ir 2.73 5.42 7.78", "Ir 2.69 8.13 7.78", "Ir 2.73 0.00 7.78", "Ir 2.69 2.71 7.78", "Ir 5.42 5.42 7.77", "Ir 5.42 10.84 7.77", "Ir 0.00 8.13 7.77", "Ir 0.00 2.71 7.77", "Ir 5.42 8.13 7.77", "Ir 5.42 2.71 7.77", "Ir 0.00 5.42 7.77", "Ir 0.00 0.00 7.77", "Ir 4.07 4.07 5.84", "Ir 4.07 6.77 5.84", "Ir 4.07 9.49 5.84", "Ir 4.07 1.35 5.84", "Ir 6.78 4.07 5.84", "Ir 6.78 6.77 5.84", "Ir 6.78 9.49 5.84", "Ir 6.78 1.35 5.84", "Ir 9.49 4.06 5.84", "Ir 9.49 6.78 5.84", "Ir 9.49 9.48 5.84", "Ir 9.49 1.36 5.84", "Ir 1.35 4.06 5.84", "Ir 1.35 6.78 5.84", "Ir 1.35 9.48 5.84", "Ir 1.35 1.36 5.84"]}, "run_times": ["r²SCAN+rVV10 relaxation of the starting surface in our DFT code, with other functionals' single points (80 atoms): 6,289 s on 16 vCPUs (Intel Xeon).", "r²SCAN+rVV10 relaxations of a gas in our DFT code, with other functionals' single points, 6 runs (1 to 4 atoms): 29 to 2,620 s each on 8 vCPUs (AMD EPYC).", "relaxations with the treatment undone, on the learned potential PET-MAD-S (1.6): 31 s on 32 vCPUs (Intel Xeon).", "r²SCAN+rVV10 relaxations of the surfaces that products leave behind, in our DFT code, with other functionals' single points, 2 runs (79 to 80 atoms): 1,375 to 3,190 s each on 32 vCPUs (AMD EPYC, Intel Xeon).", "basin hopping on the learned potentials PET-MAD-XS and PET-MAD-S (1.6), 2 runs (84 atoms): 707 to 768 s each on 16 vCPUs (AMD EPYC).", "r²SCAN+rVV10 relaxations of a coverage's candidates in our DFT code, with other functionals' single points (84 atoms): 5,663 s on 32 vCPUs (Intel Xeon).", "relaxations with a learned potential, and not DFT (84 atoms): 2 s on one shared H100."]}